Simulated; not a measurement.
{"formula": "Tl2HgMnCl6", "space_group": "C2/m", "property": "magnetic ground state among collinear orders", "method": {"name": "r²SCAN+U+rVV10 (U = 1.7 eV on Mn)", "program": "dft", "known_error": "On oxides and halides with a U in our tests, it told rightly whether a magnet has a net moment or is an antiferromagnet in 158 of 184, missed measured ordered moments by 0.3 μB on average, and gave an order to 10 of 11 that really have none. Its competing phases and elements may have used any of our builds. Put on one zero, their energies agreed within 0.13 meV per atom in nine of ten, but about one magnetic run in fifty ended in another state."}, "notes": ["The moments are spins alone, and a site's is that within a sphere whose radius is about 0.4 of its atom's shortest bond.", "The values with spin–orbit coupling rest on a further run, with no atom moved and the spins started along c. All the others leave it out.", "In our tests on five chlorides and bromides, the gap in r²SCAN with a U was up to 1.5 eV too narrow."], "caution": "Some of these results are doubtful; see the notes after them.", "structure": {"cell": {"a": 12.231, "b": 7.146, "c": 7.4, "beta": 126}, "sites": [["Tl", "4i", 0.2473, 0, 0.7354], ["Hg", "2a", 0, 0, 0], ["Mn", "2d", 0, 0.5, 0.5], ["Cl", "4i", 0.2534, 0, 0.1747], ["Cl", "8j", 0.0434, 0.2562, 0.306]], "relaxed_in": "r²SCAN+U+rVV10 (U = 1.7 eV on Mn)", "starting_structure": "a calculated one from the Open Quantum Materials Database"}, "values": {"magnetic_order": "antiferromagnetic", "kind_of_order_is_decided_in_this_method": true, "net_moment_μB_per_formula_unit": 0.0, "site_moments_μB": {"Mn": [4.44, -4.44]}, "with_spin_orbit": {"sizes_of_spin_moments_μB": {"Mn": 4.44}}, "without_it_on_the_same_k_points": {"sizes_of_spin_moments_μB": {"Mn": 4.44}}, "list_of_orders": [{"order": "the ground state's order (spins opposed in all of the Mn–Mn pairs at 7.08 Å, all at 7.20 Å and none at 7.41 Å)", "energy_meV_per_magnetic_atom": -16.7}, {"order": "spins opposed in half of the Mn–Mn pairs at 7.08 Å, half at 7.20 Å and all at 7.41 Å", "energy_meV_per_magnetic_atom": -14.3}, {"order": "spins opposed in half of the Mn–Mn pairs at 7.08 Å, half at 7.20 Å and none at 7.41 Å", "energy_meV_per_magnetic_atom": -11.0}, {"order": "spins opposed in none of the Mn–Mn pairs at 7.08 Å, all at 7.20 Å and all at 7.41 Å", "energy_meV_per_magnetic_atom": -10.1}, {"order": "parallel spins", "energy_meV_per_magnetic_atom": 0}]}, "ground_state": {"method": "r²SCAN+U+rVV10", "program": "dft", "energy_above_hull_meV_per_atom": 31}, "notes_on_the_results": {"notes": ["By their coarse meshes of k-points, the list's energies can be several meV off.", "Spins are opposed in all of the Mn–Mn pairs at 7.08 Å and in none at 7.15 Å. The spins form alternating (100) layers, 4.9 Å apart. With its spins parallel, the net moment is 5.00 μB per formula unit, which counts the spin outside the spheres too.", "This is the lowest state found from six collinear starts. The list's distances and energies, per Mn, are from rougher runs with fewer k-points, on the structure relaxed from parallel spins. With the two compared states relaxed and with the full k-points, this state lies 17.2 meV per Mn below parallel spins. The list leaves out further states, from −9.5 up."]}}